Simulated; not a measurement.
{"formula": "YTiN2", "space_group": "R-3m", "property": "Bader charges", "method": {"name": "r²SCAN, with Bader's analysis of the density", "program": "our DFT code", "known_error": "In our tests on over 100 crystals, our DFT code's and VASP's mean charges of an element differed by 0.01 e in the median, and by about 0.3 e at most, in perchlorates, where our DFT code's match a calculation with all the electrons."}, "notes": ["A Bader charge is not an oxidation state: in a salt it's usually smaller, and in an alloy it also counts how the atoms share the space.", "Our own script averages the atoms' charges, and gives any maximum of the density on a bond between two like atoms of a non-metal or metalloid to those atoms.", "Electrons between the atoms, as in an electride, count as an atom's unless the density has a maximum there."], "structure": {"cell": {"a": 3.196, "c": 15.905}, "sites": [["Y", "3a", 0, 0, 0], ["Ti", "3b", 0, 0, 0.5], ["N", "6c", 0, 0, 0.2393]], "relaxed_in": "r²SCAN", "starting_structure": "a calculated one from the Alexandria database"}, "values": {"mean_charges_e": {"Y": 1.81, "Ti": 1.91, "N": -1.86}, "mean_basin_volumes_Å3": {"Y": 12.3, "Ti": 8.3, "N": 13.2}}, "ground_state": {"method": "r²SCAN", "program": "our DFT code", "energy_above_hull_meV_per_atom": 120, "magnetic_order": "none"}, "run_times": {"this_property": ["Our DFT code, r²SCAN single point with Bader charges (4 atoms, 5,324 k-points): 15 s on 4 vCPUs (AMD EPYC)."]}}